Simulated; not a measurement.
{"material": "Pt₃Sn(111) on LiCl(110) (rock salt structure)", "family": "metal films on oxides and halides", "design": {"metal": "Pt3Sn(111)", "substrate": "LiCl(110)"}, "interface": "Pt₃Sn(111) on LiCl(110) (rock salt structure)", "metal_structure": "L1₂", "model": "A clean film on a clean face, at 0 K. It is strained to a common cell with at least six of its atoms to a layer, and never to a smaller one or a multiple of that, even where the two lattices match, so it usually meets the face at many different sites. The work of adhesion is the work to part them, or twice the metal's surface energy if that is less. The contact angle follows from it by the Young–Dupré equation.", "method": "r²SCAN+rVV10 with PAW at 450 eV, in the DFT code. The learned potential PET-MAD searched for the face's reconstruction and the film's placing, and DFT relaxed the lowest that it found, with the ceramic's lower half held and the film's outer layers rigid. There is no dipole correction. Each material's crystal and surface energy, and an insulator's band edges, were calculated once beforehand, and aren't among this design's timed runs.", "check_against_measurements": {"summary": "The work of adhesion was compared with published wetting, mostly read at second hand (Harding 1970, Ogino 1973, Li 1992, Gladkikh 2015, and others). Nearly all is of liquid drops, whose works were divided by 0.78, the median ratio of the liquids' measured tensions to the calculated surface energies. On 46 pairs, changes were 0.73 J/m² off, against 0.84 for predicting none, but changes of substrate alone were no better than predicting none, and Fe, Co and Ni on silica came out about 1 J/m² too low. So the least change is supported only for a change of metal. A single contact angle, fitted to all pairs, does better, at 0.60. Pairs that reacted in the laboratory were left out, though some are allowed here, such as Ti on MgO. The angle was not scored, and the height and the barrier are unchecked. Three pairs that were found later, on Y₂O₃ and BaTiO₃, were missed by 0.4 to 0.6 J/m², and leave those figures nearly as they are. Only 16 of the listed crystals were compared, so the rest are unchecked, as are films of Sb, Bi and compounds.", "properties": {"work of adhesion": {"bar": "missed, with an error in a change of 0.73 J/m² where at most 0.45 was allowed, and 73% of signs right where 80% were needed", "least_change_taken_as_resolved": "0.8 J/m²"}}, "failed": {"a work of adhesion's change between two substrates": "an error in a change of 0.68 J/m², against a bar of 0.45 and 0.60 for predicting no change"}}, "warnings": ["The film is perfectly ordered, and none of its elements is let gather at a face. Its contact angle is only formal."], "work_of_adhesion_J_per_m2": 0.56, "work_to_part_J_per_m2": 0.56, "work_to_part_before_sides_relax_J_per_m2": 0.71, "work_to_part_by_PET_MAD_J_per_m2": 0.22, "given_back_as_sides_relax_J_per_m2": {"film": 0.04, "ceramic": 0.11}, "contact_angle_degrees": 132, "metal_surface_energy_J_per_m2": 1.71, "ceramic_surface_energy_mean_of_both_faces_J_per_m2": 0.5, "first_layer_above_highest_ceramic_atom_angstrom": 2.66, "first_layer_to_nearest_ceramic_atom": {"Pt–Cl": {"least_angstrom": 2.64, "mean_angstrom": 3.6, "film_atoms": 12, "film_atoms_near_the_least": 2, "near_means_within_angstrom": 0.35}, "Pt–Li": {"least_angstrom": 2.88, "mean_angstrom": 3.24, "film_atoms": 12, "film_atoms_near_the_least": 8, "near_means_within_angstrom": 0.35}, "Sn–Cl": {"least_angstrom": 2.72, "mean_angstrom": 2.9, "film_atoms": 4, "film_atoms_near_the_least": 3, "near_means_within_angstrom": 0.35}, "Sn–Li": {"least_angstrom": 3.58, "mean_angstrom": 3.71, "film_atoms": 4, "film_atoms_near_the_least": 4, "near_means_within_angstrom": 0.35}}, "in_the_top_angstrom_of_a_cell_of_the_bare_face": "1 Cl and 1 Li", "area_angstrom2": 109.5, "film_principal_strains": [0.0345, -0.0498], "angle_as_laid_between_film_shortest_in_plane_bond_and_face_shortest_repeat_degrees": 0.0, "k_mesh": [3, 3, 1], "electron_barrier_with_HSE06_edges_eV": 4.55, "ceramic_HSE06_gap_on_its_mesh_eV": 7.91, "barrier_range_over_the_middle_atoms_eV": 0.37, "barrier_definition": "The bulk's HSE06 conduction edge, lined up on the electrostatic potential at the slab's middle atoms, less the slab's r²SCAN+rVV10 Fermi level. The range is the span of those atoms' line-ups. That span is between single sites of a thin, relaxed slab, and isn't the mean's error. In 173 test designs the innermost atoms alone moved the mean by at most about 0.25 eV.", "bulk_HSE06_and_r2SCAN_edges_seconds_on_16_CPUs": 10, "crystals": ["LiCl is indexed in Fm-3m, with a = 5.080 Å, as DFT relaxed it. It started from the Crystallography Open Database's entry 1010326, which PET-MAD relaxed first.", "Pt₃Sn is indexed in Pm-3m, with a = 4.010 Å, as DFT relaxed it. It started from the Crystallography Open Database's entry 1523555, which PET-MAD relaxed first."], "structure_relaxed_by_PET_MAD": {"cell_angstrom": [[0.0, 10.16, 0.0], [-10.776, 0.0, 0.0], [0.0, 0.0, 28.039]], "elements": ["Cl", "Cl", "Cl", "Cl", "Cl", "Cl", "Li", "Li", "Li", "Li", "Li", "Li", "Cl", "Cl", "Cl", "Cl", "Cl", "Cl", "Li", "Li", "Li", "Li", "Li", "Li", "Cl", "Cl", "Cl", "Cl", "Cl", "Cl", "Li", "Li", "Li", "Li", "Li", "Li", "Cl", "Cl", "Cl", "Cl", "Cl", "Cl", "Li", "Li", "Li", "Li", "Li", "Li", "Cl", "Cl", "Cl", "Cl", "Cl", "Cl", "Li", "Li", "Li", "Li", "Li", "Li", "Pt", "Pt", "Pt", "Pt", "Pt", "Pt", "Pt", "Pt", "Pt", "Pt", "Pt", "Pt", "Sn", "Sn", "Sn", "Sn", "Pt", "Pt", "Pt", "Pt", "Pt", "Pt", "Pt", "Pt", "Pt", "Pt", "Pt", "Pt", "Sn", "Sn", "Sn", "Sn", "Pt", "Pt", "Pt", "Pt", "Pt", "Pt", "Pt", "Pt", "Pt", "Pt", "Pt", "Pt", "Sn", "Sn", "Sn", "Sn", "Pt", "Pt", "Pt", "Pt", "Pt", "Pt", "Pt", "Pt", "Pt", "Pt", "Pt", "Pt", "Sn", "Sn", "Sn", "Sn"], "positions_angstrom": [[-7.192, 2.537, 5.5], [-7.192, 7.617, 5.5], [-3.6, 2.537, 5.5], [-3.6, 7.617, 5.5], [-0.008, 2.537, 5.5], [-0.008, 7.617, 5.5], [-7.189, 10.146, 5.786], [-7.189, 5.066, 5.786], [-3.597, 10.146, 5.786], [-3.597, 5.066, 5.786], [-0.005, 10.146, 5.786], [-0.005, 5.066, 5.786], [-5.394, 10.158, 7.337], [-5.394, 5.078, 7.337], [-1.802, 10.158, 7.337], [-1.802, 5.078, 7.337], [-8.986, 10.158, 7.337], [-8.986, 5.078, 7.337], [-5.405, 2.533, 7.188], [-5.405, 7.612, 7.188], [-1.813, 2.533, 7.188], [-1.813, 7.612, 7.188], [-8.997, 2.533, 7.188], [-8.997, 7.612, 7.188], [-7.184, 2.54, 9.146], [-7.184, 7.62, 9.146], [-3.592, 2.54, 9.146], [-3.592, 7.62, 9.146], [0.0, 2.54, 9.146], [0.0, 7.62, 9.146], [-7.184, 0.0, 9.146], [-7.184, 5.08, 9.146], [-3.592, 0.0, 9.146], [-3.592, 5.08, 9.146], [0.0, 0.0, 9.146], [0.0, 5.08, 9.146], [-5.401, -0.024, 11.007], [-5.407, 5.101, 11.026], [-1.778, 0.02, 11.023], [-1.78, 5.054, 10.991], [-8.984, 0.004, 11.008], [-8.987, 5.058, 11.003], [-5.358, 2.542, 10.93], [-5.367, 7.613, 10.984], [-1.831, 2.531, 10.95], [-1.844, 7.622, 10.922], [-8.96, 2.53, 10.93], [-8.956, 7.613, 10.924], [-7.196, 2.531, 12.599], [-7.273, 7.614, 12.783], [-3.584, 2.559, 12.63], [-3.569, 7.624, 12.672], [0.046, 2.524, 12.826], [0.006, 7.601, 12.543], [-7.202, 10.113, 12.757], [-7.24, 5.091, 12.786], [-3.607, 10.157, 12.712], [-3.564, 5.076, 12.701], [0.045, 10.153, 12.796], [0.001, 5.019, 12.743], [-8.973, 14.981, 15.561], [-17.124, 9.901, 15.591], [-14.342, 14.91, 15.65], [-11.729, 9.876, 15.599], [-11.664, 15.212, 15.532], [-9.034, 10.104, 15.527], [-17.04, 15.149, 15.568], [-14.432, 10.01, 15.611], [-10.58, 12.626, 15.427], [-7.891, 7.503, 15.488], [-15.96, 12.488, 15.657], [-13.231, 7.407, 15.627], [-10.516, 7.466, 15.242], [-7.81, 12.513, 15.325], [-15.886, 7.439, 15.491], [-13.227, 12.436, 15.466], [-9.114, 8.324, 17.87], [-17.23, 13.459, 17.916], [-14.501, 8.335, 17.935], [-11.818, 13.402, 17.856], [-11.79, 8.268, 17.917], [-9.128, 13.306, 17.856], [-17.192, 8.249, 17.902], [-14.51, 13.33, 17.948], [-10.37, 5.764, 17.928], [-7.691, 10.859, 17.923], [-15.751, 5.783, 17.938], [-13.076, 10.861, 17.938], [-10.403, 10.868, 17.788], [-7.704, 5.797, 17.789], [-15.801, 10.833, 17.868], [-13.072, 5.765, 17.86], [-11.784, 6.676, 20.224], [-9.09, 11.756, 20.224], [-17.172, 6.676, 20.224], [-14.478, 11.756, 20.224], [-9.09, 6.676, 20.225], [-17.172, 11.756, 20.225], [-14.478, 6.676, 20.225], [-11.784, 11.756, 20.225], [-10.437, 9.216, 20.225], [-7.743, 14.296, 20.225], [-15.825, 9.216, 20.225], [-13.131, 14.296, 20.225], [-10.437, 14.296, 20.225], [-7.743, 9.216, 20.225], [-15.824, 14.296, 20.225], [-13.13, 9.216, 20.225], [-9.09, 15.142, 22.539], [-17.172, 10.062, 22.539], [-14.478, 15.142, 22.539], [-11.784, 10.062, 22.539], [-11.784, 15.142, 22.54], [-9.09, 10.062, 22.54], [-17.172, 15.142, 22.54], [-14.478, 10.062, 22.54], [-10.437, 12.602, 22.54], [-7.743, 7.523, 22.54], [-15.825, 12.602, 22.54], [-13.131, 7.523, 22.54], [-10.437, 7.523, 22.54], [-7.743, 12.602, 22.54], [-15.825, 7.523, 22.54], [-13.131, 12.602, 22.54]]}, "structure_relaxed_by_DFT": {"cell_angstrom": [[0.0, 10.16, 0.0], [-10.776, 0.0, 0.0], [0.0, 0.0, 28.039]], "elements": ["Cl", "Cl", "Cl", "Cl", "Cl", "Cl", "Li", "Li", "Li", "Li", "Li", "Li", "Cl", "Cl", "Cl", "Cl", "Cl", "Cl", "Li", "Li", "Li", "Li", "Li", "Li", "Cl", "Cl", "Cl", "Cl", "Cl", "Cl", "Li", "Li", "Li", "Li", "Li", "Li", "Cl", "Cl", "Cl", "Cl", "Cl", "Cl", "Li", "Li", "Li", "Li", "Li", "Li", "Cl", "Cl", "Cl", "Cl", "Cl", "Cl", "Li", "Li", "Li", "Li", "Li", "Li", "Pt", "Pt", "Pt", "Pt", "Pt", "Pt", "Pt", "Pt", "Pt", "Pt", "Pt", "Pt", "Sn", "Sn", "Sn", "Sn", "Pt", "Pt", "Pt", "Pt", "Pt", "Pt", "Pt", "Pt", "Pt", "Pt", "Pt", "Pt", "Sn", "Sn", "Sn", "Sn", "Pt", "Pt", "Pt", "Pt", "Pt", "Pt", "Pt", "Pt", "Pt", "Pt", "Pt", "Pt", "Sn", "Sn", "Sn", "Sn", "Pt", "Pt", "Pt", "Pt", "Pt", "Pt", "Pt", "Pt", "Pt", "Pt", "Pt", "Pt", "Sn", "Sn", "Sn", "Sn"], "positions_angstrom": [[-7.192, 2.537, 5.5], [-7.192, 7.617, 5.5], [-3.6, 2.537, 5.5], [-3.6, 7.617, 5.5], [-0.008, 2.537, 5.5], [-0.008, 7.617, 5.5], [-7.189, 10.146, 5.786], [-7.189, 5.066, 5.786], [-3.597, 10.146, 5.786], [-3.597, 5.066, 5.786], [-0.005, 10.146, 5.786], [-0.005, 5.066, 5.786], [-5.394, 10.158, 7.337], [-5.394, 5.078, 7.337], [-1.802, 10.158, 7.337], [-1.802, 5.078, 7.337], [-8.986, 10.158, 7.337], [-8.986, 5.078, 7.337], [-5.405, 2.533, 7.188], [-5.405, 7.612, 7.188], [-1.813, 2.533, 7.188], [-1.813, 7.612, 7.188], [-8.997, 2.533, 7.188], [-8.997, 7.612, 7.188], [-7.184, 2.54, 9.146], [-7.184, 7.62, 9.146], [-3.592, 2.54, 9.146], [-3.592, 7.62, 9.146], [0.0, 2.54, 9.146], [0.0, 7.62, 9.146], [-7.184, 0.0, 9.146], [-7.184, 5.08, 9.146], [-3.592, 0.0, 9.146], [-3.592, 5.08, 9.146], [0.0, 0.0, 9.146], [0.0, 5.08, 9.146], [-5.404, 0.005, 10.959], [-5.405, 5.089, 11.018], [-1.776, 0.014, 10.999], [-1.786, 5.074, 10.956], [-8.999, 0.011, 10.968], [-8.98, 5.074, 10.965], [-5.364, 2.56, 10.938], [-5.402, 7.614, 10.971], [-1.802, 2.534, 10.935], [-1.842, 7.636, 10.921], [-8.988, 2.538, 10.907], [-8.964, 7.628, 10.904], [-7.234, 2.516, 12.588], [-7.275, 7.665, 12.68], [-3.542, 2.55, 12.607], [-3.602, 7.645, 12.613], [0.044, 2.576, 12.74], [0.011, 7.586, 12.562], [-7.184, 10.118, 12.715], [-7.264, 5.161, 12.788], [-3.651, 10.159, 12.683], [-3.52, 5.119, 12.73], [0.053, 10.211, 12.805], [-0.006, 5.046, 12.694], [-8.979, 15.027, 15.493], [-17.112, 9.965, 15.542], [-14.364, 14.996, 15.592], [-11.724, 9.942, 15.544], [-11.695, 15.239, 15.482], [-9.037, 10.131, 15.464], [-17.071, 15.209, 15.524], [-14.437, 10.074, 15.559], [-10.588, 12.672, 15.378], [-7.873, 7.534, 15.433], [-15.967, 12.549, 15.588], [-13.233, 7.458, 15.559], [-10.512, 7.515, 15.266], [-7.816, 12.556, 15.276], [-15.881, 7.509, 15.408], [-13.244, 12.526, 15.366], [-9.124, 8.296, 17.812], [-17.231, 13.457, 17.873], [-14.511, 8.358, 17.872], [-11.814, 13.389, 17.8], [-11.803, 8.262, 17.873], [-9.13, 13.275, 17.79], [-17.207, 8.241, 17.842], [-14.511, 13.35, 17.895], [-10.374, 5.707, 17.897], [-7.699, 10.808, 17.894], [-15.76, 5.772, 17.889], [-13.073, 10.85, 17.889], [-10.402, 10.858, 17.732], [-7.722, 5.804, 17.745], [-15.809, 10.88, 17.809], [-13.079, 5.79, 17.802], [-11.772, 6.648, 20.177], [-9.078, 11.728, 20.177], [-17.16, 6.648, 20.177], [-14.466, 11.728, 20.177], [-9.078, 6.648, 20.177], [-17.16, 11.728, 20.177], [-14.466, 6.648, 20.177], [-11.772, 11.728, 20.177], [-10.425, 9.188, 20.177], [-7.731, 14.268, 20.177], [-15.813, 9.188, 20.177], [-13.119, 14.268, 20.177], [-10.425, 14.268, 20.177], [-7.731, 9.188, 20.177], [-15.813, 14.268, 20.177], [-13.119, 9.188, 20.177], [-9.078, 15.114, 22.492], [-17.16, 10.034, 22.492], [-14.466, 15.114, 22.492], [-11.772, 10.034, 22.492], [-11.772, 15.114, 22.492], [-9.078, 10.034, 22.492], [-17.16, 15.114, 22.492], [-14.466, 10.034, 22.492], [-10.425, 12.574, 22.492], [-7.731, 7.494, 22.492], [-15.813, 12.574, 22.492], [-13.119, 7.494, 22.492], [-10.425, 7.494, 22.492], [-7.731, 12.574, 22.492], [-15.813, 7.494, 22.492], [-13.119, 12.574, 22.492]]}, "run_times": ["search of a film's placings with PET-MAD (124 atoms): 72 s on 16 vCPUs (Intel Xeon).", "r²SCAN+rVV10 relaxation of a slab, 5 runs (60 to 124 atoms): 31 to 382 s each on 16 vCPUs (AMD EPYC).", "r²SCAN+rVV10 levels of a slab (124 atoms): 89 s on 16 vCPUs (AMD EPYC)."]}